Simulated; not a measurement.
{"formula": "HgAs2", "space_group": "C2/m", "property": "one free layer's structure and bands, and the energy to peel it off the crystal", "method": {"name": "r²SCAN+rVV10, with HSE06 for the gap that is marked so", "program": "dft", "known_error": "In our tests its exfoliation energies lay within the wide scatter of measurements for three crystals and 35% under the one measurement for a fourth, the gaps of 11 monolayers were on average a fifth narrower than tunnelling spectra give on a substrate (which itself narrows them), and the ionisation energies of three dichalcogenides were within 0.15 eV of the usual values on a substrate, so that with the narrow gaps their affinities came out 0.4 to 0.6 eV too large, while wide-gap BN's ionisation energy was 1.5 eV too small. Those tests were all without HSE06."}, "notes": ["Those differ slightly, which adds to the error of any difference between the runs, and can by itself fail a check.", "Here k is in the reciprocal vectors of the layer's cell.", "The layer's other figures leave out spin–orbit coupling.", "The layer was relaxed with about 14 Å of vacuum between its images, keeping its symmetry, and wasn't tested for distortions or unstable vibrations. Its cell is converged to about 0.3% by its stress, with any steps made between relaxations in fixed cells.", "The space group and the ground state are the bulk crystal's, as are the sizes of the errors in the later notes, though their warnings about the method hold for the layer too."], "caution": "Some of these results are doubtful; see the notes after them.", "values": {"exfoliation_energy_meV_per_Å2": 25.7, "exfoliation_energy_meV_per_atom": 169, "exfoliation_energy_from_a_better_stacking_meV_per_Å2": 31.6, "layer_band_gap_eV": 0.85, "layer_gap_is_direct": false, "layer_least_direct_gap_eV": 1.93, "layer_valence_top_at": "a point near k = (0.2, 0.4)", "layer_conduction_bottom_at": "a point near k = (0.41, −0.21)", "layer_band_gap_hse06_eV": 1.09, "layer_band_gap_with_spin_orbit_eV": 0.85, "layer_ionisation_energy_eV": 4.91, "layer_electron_affinity_eV": 4.06, "layer_magnetic_order": "none", "layer_thickness_between_outermost_nuclei_Å": 1.62, "layer_strain_when_freed_percent": {"least": -3.3, "greatest": 0.7}, "layer_spacing_in_the_crystal_Å": 4.05, "shortest_contact_between_layers_Å": 3.37}, "structure": {"free_layer": {"layer_group_in_its_standard_setting": "c2/m11", "cell": {"a": 3.549, "b": 5.685, "gamma": 108.19}, "columns": ["element", "x", "y", "height_Å"], "atoms": [["Hg", 0.0, 0.0, 0.0], ["As", 0.7755, 0.551, -0.811], ["As", 0.2245, 0.449, 0.811]], "relaxed_in": "r²SCAN+rVV10"}, "bulk_crystal": {"cell": {"a": 11.169, "b": 3.526, "c": 4.383, "beta": 112.46}, "sites": [["Hg", "2a", 0, 0, 0], ["As", "4i", 0.1919, 0, 0.8076]], "relaxed_in": "r²SCAN+rVV10", "starting_structure": "a calculated one from the Alexandria database"}}, "ground_state": {"method": "r²SCAN+rVV10", "program": "dft", "energy_above_hull_meV_per_atom": 55, "magnetic_order": "none"}, "notes_on_the_results": {"notes": ["By an estimate from runs of rigid layers, the crystal would gain 5.9 meV/Å² by sliding its layers to another stacking.", "Where the edges lie is less sure than the gap, since other valleys may come close.", "In HSE06, by the DFT code, at the same positions and without spin–orbit coupling, the layer's gap is 1.09 eV, indirect by 1.19 eV. The crystal's gap in HSE06 is zero.", "In the DFT code's r²SCAN+rVV10, the layer's gap is 0.85 eV with spin–orbit coupling and 0.85 eV without.", "The shortest contact between the crystal's layers is Hg–As, which may be partly a chemical bond, unlike those in the van der Waals crystals of our tests.", "The remaining notes are on the crystal's structure and ground state.", "Another structure of this formula, one built by analogy with a form of CdAs₂, in space group I4_122, lies 17 meV per atom below the crystal."]}, "run_times": {"this_property": ["r²SCAN+rVV10 single point, 33 runs (3 atoms, 16×16×16 k-mesh): 14 to 55 s each on 16 vCPUs (AMD EPYC), summing to 15 min.", "r²SCAN+rVV10 single point, 3 runs (3 atoms, cell with vacuum): from 10 s (81 k-points) to 21 s (256 k-points) on 4 vCPUs (AMD EPYC), summing to 42 s.", "r²SCAN+rVV10 relaxation in a fixed cell, 5 runs (3 atoms, 256 k-points, cell with vacuum): from 10 s to 13 s (both of those: 4 steps) on 16 vCPUs (AMD EPYC), summing to 55 s.", "r²SCAN+rVV10 single point with band energies, 4 runs (3 atoms, cell with vacuum): from 15 s (80 k-points, bands at 63 k-points) to 25 s (81 k-points, bands at 148 k-points) on 4 vCPUs (AMD EPYC), summing to 78 s.", "HSE06 single point with band energies (3 atoms, 54 k-points, bands at 6 k-points): 30 s on 16 vCPUs (AMD EPYC).", "HSE06 single point with band energies (3 atoms, 243 k-points, bands at 6 k-points): 80 s on 16 vCPUs (AMD EPYC).", "r²SCAN+rVV10+SOC single point with band energies (3 atoms, 48 k-points, bands at 16 k-points, cell with vacuum): 13 s on 16 vCPUs (AMD EPYC).", "Together these used 5.0 vCPU-hours."]}}